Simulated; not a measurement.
{"formula": "Rb(O2)F2", "space_group": "P-1", "property": "effective masses", "method": {"name": "r²SCAN+rVV10 without spin–orbit coupling or phonons, as the bare bands' conductivity masses, averaged over each edge's carriers at 300 K", "program": "The DFT code and BoltzTraP2 26.3.1"}, "notes": ["A carrier's mass is the harmonic mean over directions.", "The distance to the next band is the least at one k-point, among the states within 0.1 eV of the edge.", "The moments are held in their order, which a real crystal may have lost at 300 K. Another order, even of nearly the same energy, can halve or double a heavy mass.", "Values are capped at 50 mₑ. A heavier mass is only rough, and the interpolation's noise can make it far too light.", "The remaining notes are on the crystal's structure and ground state.", "Where the moments lie on non-metals, the gap in r²SCAN+rVV10 can be far narrower than a hybrid functional's.", "r²SCAN+rVV10 can choose the wrong magnetic order, or give one to a crystal that really has none."], "caution": "Some of these results are doubtful; see the notes after them.", "values": {"electron_mass_mₑ": 41, "electron_masses_by_direction_mₑ": {"at 3° from b": 19, "at 14° from c": "over 50", "at 4° from the normal to the bc plane": "over 50"}, "electron_mass_within_layers_mₑ": 37, "electron_density_of_states_mass_mₑ": 23, "effective_density_of_conduction_states_at_300_K_per_cm3": 2.8e+21, "distance_to_the_next_conduction_band_of_its_spin_eV": 0.65, "hole_mass_mₑ": 9.7, "hole_masses_by_direction_mₑ": {"along [111]": 3.6, "at 19° from [01−1]": "over 50", "at 19° from the normal to the bc plane": "over 50"}, "hole_mass_within_layers_mₑ": 9.9, "hole_density_of_states_mass_mₑ": 25, "effective_density_of_valence_states_at_300_K_per_cm3": 3.1e+21, "distance_to_the_next_valence_band_of_its_spin_eV": 0.0}, "structure": {"cell": {"a": 3.919, "b": 4.027, "c": 6.145, "alpha": 79.29, "beta": 76.53, "gamma": 65.81}, "sites": [["Rb", "1a", 0, 0, 0], ["O", "2i", 0.4968, 0.6437, 0.5049], ["F", "2i", 0.2694, 0.3163, 0.2393]], "relaxed_in": "r²SCAN+rVV10", "starting_structure": "a calculated one from the Alexandria database"}, "ground_state": {"method": "r²SCAN+rVV10", "program": "dft", "energy_above_hull_meV_per_atom": 65, "magnetic_order": "antiferromagnetic", "kind_of_order_is_decided_in_this_method": false}, "notes_on_the_results": {"notes": ["Electrons: 19.0 mₑ at 3° from b, 52 at 14° from c and 1400 at 4° from the normal to the bc plane, with a harmonic mean of 41.3. Within the layers the mass runs from 19.0 mₑ at 2° from b to 550 at 10° from the normal to the bc plane, with a harmonic mean of 36.7, or 27.5 with the heavier counted as 50. Their density-of-states mass, with all bands and valleys, is 23.4 mₑ. At the edge's own wavevector, the next band of its spin lies 0.71 eV higher. Among the states within 0.1 eV of the edge, that vertical distance falls to about 0.65 eV.", "Holes: 3.56 mₑ along [111], 55 at 19° from [01−1] and 100 at 19° from the normal to the bc plane, with a harmonic mean of 9.71. Within the layers the mass runs from 5.24 mₑ along [110] to 84 at 2° from [1−10], with a harmonic mean of 9.87, or 9.49 with the heavier counted as 50. Their density-of-states mass, with all bands and valleys, is 24.6 mₑ. At the edge's own wavevector, the next band of its spin lies 0.11 eV lower. Among the states within 0.1 eV of the edge, that vertical distance falls to zero.", "The magnetic cell is twice as large as the crystal's primitive cell. That folds the bands, so the next band can be the same one, brought from another wavevector.", "The interpolation failed our checks on a uniform k-mesh of 300 points, so these masses are from one of 960, with any finer points near the band edges.", "The remaining notes are on the crystal's structure and ground state.", "The crystal's relaxation began in space group C2/m with 5 atoms in the primitive cell, and didn't keep that symmetry.", "Started from a learned potential's guess instead, DFT relaxes the crystal into another form, with space group C2/m and 14.60 Å³ per atom, which is 14 meV per atom lower, and which the energy above the hull doesn't count.", "The magnetic order is undecided, since the lowest states are too close to rank with confidence.", "The pattern of the opposed spins is in doubt, since the order that was lowest in rougher runs seems to lack a change of structure by which the ground state gained. The gap depends on the order: in r²SCAN+rVV10 and on the same k-points, another state, with a net moment of 1.0 μB per formula unit, has a gap that is 0.14 eV narrower."], "on_the_method": {"known_error": "We have no test on magnets or on bands as narrow as its electrons' and holes', whose masses depend strongly on the functional, and whose real carriers often hop as small polarons."}}, "run_times": {"this_property": ["r²SCAN+rVV10 single point with band energies, 11 runs (10 atoms, 240 k-points, spin-polarised): from 8 s (bands at 152 k-points) to 30 s (bands at 806 k-points) on 16 vCPUs, summing to 3.6 min.", "BoltzTraP2, band interpolation and Boltzmann transport (10 atoms, 16 bands, 694 irreducible k-points): 18 s on 4 vCPUs (AMD EPYC).", "BoltzTraP2, band interpolation and Boltzmann transport (10 atoms, 16 bands, 2,021 irreducible k-points): 69 s on 32 vCPUs (AMD EPYC).", "Together these used 96 vCPU-minutes."]}}